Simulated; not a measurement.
{"formula": "TiFePtAl", "space_group": "F-43m", "property": "optical response and colour of a metal", "method": {"name": "r²SCAN", "program": "dft", "known_error": "In our tests on 21 metals, its reflectance near 633 nm missed the measured one by 4 percentage points in the median, but by 19 to 28 in copper, TiN and AuAl₂, and in an earlier test by 38 in VN."}, "notes": ["The spectrum is that of independent particles, without local fields or spin–orbit coupling. The free electrons' damping isn't calculated, but taken as 0.1 eV. The transitions between bands are smeared by 0.1 eV, and their lifetimes, which would smooth peaks and dips, are left out.", "A reflectance is a flat surface's at normal incidence, and the colour is that of its mirror reflection in daylight. They and ε are means over polarisations. The film is free-standing and has that mean ε, and the sunlight is AM1.5G. The sphere is far smaller than the wavelength, and a value for a range is a mean over photon energy. The dip is the lowest clear local minimum from 390 to 750 nm, and its place is only rough.", "These are the figures of the magnetic order that is given, and can change much with that order. The plasma energy and colour can be far off if the moments are false. Its magnetic order, with its orbitals, has less symmetry than the structure, and so adds to any difference between polarisations. Domains, or warmth, would average that part out.", "The lowest plasmon is taken as the first energy at which ε₁ rises through zero with an ε₂ under 2, or under 5 if that zero is sharp. The strongest peak of energy loss can lie far higher. Over 8 eV ε₁ often grazes zero, so the plasmon can be many eV wide, and another zero could have counted. Its energy hasn't been tested against measurement.", "The remaining notes are on the crystal's structure and ground state.", "r²SCAN can give a metal moments that are too large, or that the real one lacks, and can choose the wrong order."], "structure": {"cell": {"a": 6.058}, "sites": [["Ti", "4a", 0, 0, 0], ["Fe", "4c", 0.25, 0.25, 0.25], ["Pt", "4d", 0.75, 0.75, 0.75], ["Al", "4b", 0.5, 0.5, 0.5]], "relaxed_in": "r²SCAN", "starting_structure": "a calculated one from the Open Quantum Materials Database"}, "values": {"unscreened_plasma_energy_of_free_electrons_eV": 3.16, "lowest_plasmon_eV": 17.71, "interband_onset_eV": null, "reflectance_percent": {"450 nm": 54, "550 nm": 47, "633 nm": 49, "650 nm": 49}, "permittivity_at_633_nm": {"ε1": 8.3, "ε2": 20}, "dip_in_reflectance": {"wavelength_nm": 560, "reflectance_percent": 47}, "interband_ε2": {"0.5 eV": 46, "0.75 eV": 31, "1 eV": 26, "1.25 eV": 19, "1.5 eV": 22, "2 eV": 19, "3 eV": 19, "5 eV": 8.3}, "colour_CIELAB": {"L*": 75, "a*": 1, "b*": -5, "C*": 5}, "sunlight_absorbed_by_an_opaque_piece_percent": 48, "daylight_through_a_10_nm_film_percent": 22, "width_of_hyperbolic_range_eV": null, "absorption_of_a_small_sphere_in_water_um2_per_um3": {"400 to 700 nm": 10, "700 to 1350 nm": 4.9}, "mean_interband_ε2_from_800_to_2500_nm": 28}, "ground_state": {"method": "r²SCAN", "program": "dft", "energy_above_hull_meV_per_atom": 0, "magnetic_order": "antiferromagnetic"}, "notes_on_the_results": {"notes": ["The free electrons' plasma energy is 3.16 eV (3.2 along b, 3.2 along a and 3.0 along c). The mean ε₁ first rises through zero at 0.71 eV, but with an ε₂ of 35 that is too damped to count as a plasmon. The lowest zero that is sharp, or has little loss, is the plasmon at 17.71 eV.", "Up to 8 eV, the mean ε₂ of the transitions between bands has local peaks of 25 at 2.6 eV and 9.8 at 6.6 eV. It is already over 1 at 0.3 eV, the lowest energy that is looked at, so no onset is given. A clear window, in which it stays under 1 just above the plasmon, is looked for only where the plasmon lies under 5 eV.", "At 633 nm, depending on the polarisation, the reflectance runs from 45 to 50%, a contrast of 5 points.", "The absorption of a small sphere of it in water has no strong, clear peak between 0.5 and 5 eV, but rises to 54 μm² per μm³ by 5 eV. The sphere's plasmon needs ε₁ near −3.5 and a small ε₂.", "From 4.92 eV to 5.12 eV, ε₁ is negative for one polarisation and positive for another, and that is the widest of several such stretches. But to count as hyperbolic it has to be larger in size than ε₂ in both, and no such range is 0.05 eV wide. Within that stretch it comes nearest at 4.95 eV, where ε is −0.30 + 8.3i along a and 0.28 + 8.0i along c.", "The order of its spins splits polarisations that the structure makes alike, so its contrast between polarisations and any hyperbolic range may owe something to that order, and aren't given as values."]}, "run_times": {"this_property": ["r²SCAN single point with independent-particle optics (8 atoms, 768 k-points, 384-point k-mesh for the optics, 115 bands, k·p interpolation between the k-points, spin-polarised): 2.1 min on 4 vCPUs (AMD EPYC)."]}}